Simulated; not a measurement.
{"formula": "C2H3KS3", "space_group": "P2_1/c", "property": "one free layer's structure and bands, and the energy to peel it off the crystal", "method": {"name": "r²SCAN+rVV10, with HSE06 for the gap that is marked so", "program": "dft", "known_error": "In our tests its exfoliation energies lay within the wide scatter of measurements for three crystals and 35% under the one measurement for a fourth, the gaps of 11 monolayers were on average a fifth narrower than tunnelling spectra give on a substrate (which itself narrows them), and the ionisation energies of three dichalcogenides were within 0.15 eV of the usual values on a substrate, so that with the narrow gaps their affinities came out 0.4 to 0.6 eV too large, while wide-gap BN's ionisation energy was 1.5 eV too small. Those tests were all without HSE06."}, "notes": ["X lies along the layer's a, and Y along its b.", "The layer's values leave out spin–orbit coupling.", "The shortest contact between the crystal's layers is H–H.", "The layer was relaxed with about 14 Å of vacuum between its images, keeping its symmetry, and wasn't tested for distortions or unstable vibrations. Its cell is converged to about 0.3% by its stress, with any steps made between relaxations in fixed cells.", "The space group and the ground state are the bulk crystal's, as are the sizes of the errors in the later notes, though their warnings about the method hold for the layer too.", "The remaining notes are on the crystal's structure and ground state.", "The gap in r²SCAN+rVV10 is typically 20 to 30% too narrow, by our tests."], "caution": "Some of these results are doubtful; see the notes after them.", "values": {"exfoliation_energy_meV_per_Å2": 15.3, "exfoliation_energy_meV_per_atom": 35, "layer_band_gap_eV": 2.63, "layer_gap_is_direct": null, "layer_least_direct_gap_eV": 2.65, "layer_least_direct_gap_at": "a point 0.9 of the way from Γ to X", "layer_band_gap_hse06_eV": 3.44, "layer_ionisation_energy_eV": 5.01, "layer_electron_affinity_eV": 2.38, "layer_magnetic_order": "none", "layer_thickness_between_outermost_nuclei_Å": 9.21, "layer_strain_when_freed_percent": {"least": -0.8, "greatest": 0.1}, "layer_spacing_in_the_crystal_Å": 7.55, "shortest_contact_between_layers_Å": 2.62}, "structure": {"free_layer": {"layer_group_in_its_standard_setting": "p2_1/b11", "cell": {"a": 6.47, "b": 12.731, "gamma": 90.0}, "columns": ["element", "x", "y", "height_Å"], "atoms": [["K", 0.6836, 0.382, -0.029], ["K", 0.8164, 0.882, -0.029], ["K", 0.1836, 0.118, 0.029], ["K", 0.3164, 0.618, 0.029], ["C", 0.0712, 0.3097, -4.116], ["C", 0.4288, 0.8097, -4.116], ["C", 0.2041, 0.3787, -1.568], ["C", 0.2959, 0.8787, -1.568], ["C", 0.7041, 0.1213, 1.568], ["C", 0.7959, 0.6213, 1.568], ["C", 0.5712, 0.1903, 4.116], ["C", 0.9288, 0.6903, 4.116], ["H", 0.5368, 0.7564, -4.605], ["H", 0.9632, 0.2564, -4.605], ["H", 0.041, 0.3904, -4.415], ["H", 0.459, 0.8904, -4.415], ["H", 0.2296, 0.2887, -4.362], ["H", 0.2704, 0.7887, -4.362], ["H", 0.7296, 0.2113, 4.362], ["H", 0.7704, 0.7113, 4.362], ["H", 0.541, 0.1096, 4.415], ["H", 0.959, 0.6096, 4.415], ["H", 0.0368, 0.7436, 4.605], ["H", 0.4632, 0.2436, 4.605], ["S", 0.1302, 0.9531, -2.437], ["S", 0.3698, 0.4531, -2.437], ["S", 0.0274, 0.2942, -2.352], ["S", 0.4726, 0.7942, -2.352], ["S", 0.6829, 0.1276, -0.135], ["S", 0.8171, 0.6276, -0.135], ["S", 0.1829, 0.3724, 0.135], ["S", 0.3171, 0.8724, 0.135], ["S", 0.5274, 0.2058, 2.352], ["S", 0.9726, 0.7058, 2.352], ["S", 0.6302, 0.5469, 2.437], ["S", 0.8698, 0.0469, 2.437]], "relaxed_in": "r²SCAN+rVV10"}, "bulk_crystal": {"cell": {"a": 7.552, "b": 6.519, "c": 12.718, "beta": 91.39}, "sites": [["K", "4e", 0.0022, 0.1793, 0.1181], ["C", "4e", 0.2067, 0.1964, 0.3835], ["C", "4e", 0.4541, 0.5388, 0.1656], ["H", "4e", 0.3879, 0.0315, 0.7319], ["H", "4e", 0.4165, 0.0383, 0.5923], ["H", "4e", 0.4216, 0.7014, 0.1603], ["S", "4e", 0.0189, 0.679, 0.1285], ["S", "4e", 0.3122, 0.0096, 0.3078], ["S", "4e", 0.3205, 0.1297, 0.9548]], "relaxed_in": "r²SCAN+rVV10", "starting_structure": "a measured one from the Crystallography Open Database"}}, "ground_state": {"method": "r²SCAN+rVV10", "program": "dft", "energy_above_hull_meV_per_atom": 99, "magnetic_order": "none"}, "notes_on_the_results": {"notes": ["The layer changes its shape when it's freed, with atoms moving by up to 0.6 Å.", "The layer's gap comes out indirect, with its valence top at Γ and its conduction bottom at a point 0.9 of the way from Γ to X, but by under 0.1 eV, too little for the method to settle.", "In HSE06, by the DFT code, at the same positions and without spin–orbit coupling, the layer's gap is 3.44 eV, direct or nearly so. The crystal's gap in HSE06 is 3.28 eV."]}, "run_times": {"this_property": ["r²SCAN+rVV10 single point, 11 runs (36 atoms): from 8 s (32 k-points) to 18 s (8 k-points, cell with vacuum) on 16 vCPUs (AMD EPYC), summing to 2.2 min.", "r²SCAN+rVV10 relaxation in a fixed cell, 7 runs (36 atoms): from 21 s (8 k-points, cell with vacuum, 6 steps) to 50 s (8 k-points, cell with vacuum, 10 steps) on 16 vCPUs (AMD EPYC), summing to 3.9 min.", "r²SCAN+rVV10 single point with band energies, 3 runs (36 atoms, 8 k-points, cell with vacuum): from 28 s (bands at 24 k-points) to 61 s (bands at 44 k-points) on 16 vCPUs (AMD EPYC), summing to 2.2 min.", "HSE06 single point with band energies, 2 runs (36 atoms): 31 s (4 k-points, bands at 2 k-points, cell with vacuum) and 33 s (18 k-points, bands at 4 k-points) on 32 vCPUs (AMD EPYC).", "Together these used 2.8 vCPU-hours."]}}